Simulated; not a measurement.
{"formula": "CsNdS2", "space_group": "P6_3/mmc", "property": "band gap under pressure", "method": {"name": "r²SCAN+rVV10, from cells of slightly less and more volume with the shape and atoms relaxed, at 0 K", "program": "our DFT code", "known_error": "In our tests of r²SCAN on nine mostly stiff crystals without moments, the gap's dE/d ln V was on average 1.0 eV from the measured one and its dE/dP 7 meV per GPa, though a soft crystal's error per GPa can be many times that; none of those tests used our PAW files with 4f in the core."}, "notes": ["With 4f held in the core, the band edges are those of the other electrons, and the real crystal may have a 4f level between them.", "The remaining notes are on the crystal's structure and ground state.", "Nd is calculated as trivalent, with its 4f electrons held in the core, so their moment and levels are left out. Its PAW file is pslibrary's, regenerated with an added f projector that was set by agreement with VASP.", "The gap in r²SCAN+rVV10 is usually too narrow, but the 4f levels that are left out, above all Pr's and Tb's, can really lie inside a wide gap, and make the real one narrower still."], "values": {"gap_slope_with_pressure_meV_per_GPa": -35.2, "gap_slope_with_log_volume_eV": 1.55, "least_direct_gap_slope_with_log_volume_eV": 2.2, "hydrostatic_bulk_modulus_GPa": 44.0}, "structure": {"cell": {"a": 4.204, "c": 16.089}, "sites": [["Cs", "2c", "1/3", "2/3", 0.25], ["Nd", "2a", 0, 0, 0], ["S", "4f", "1/3", "2/3", 0.5946]], "relaxed_in": "r²SCAN+rVV10", "starting_structure": "a calculated one from the Materials Project"}, "ground_state": {"method": "r²SCAN+rVV10", "program": "our DFT code", "energy_above_hull_meV_per_atom": 0, "band_gap_eV": 2.48, "magnetic_order_without_4f_moments": "none"}, "notes_on_the_results": {"notes": ["With 2% less and more volume (steps of 0.02 in ln V), and the shape and atoms relaxed, the pressure changes by +0.92 and −0.84 GPa, which is a bulk modulus of 44.0 GPa. Each 1% of volume changes a by 0.33% and c by 0.33%.", "The r²SCAN+rVV10 gap changes by −32 meV when squeezed and by +30 meV when stretched, so dE/d ln V is 1.55 eV and dE/dP is −35.2 meV per GPa.", "The least direct gap changes by −46 meV when squeezed and by +42 meV when stretched, so its dE/d ln V is 2.20 eV and its dE/dP is −50.0 meV per GPa."]}, "run_times": {"this_property": ["Our DFT code, r²SCAN+rVV10 relaxation in a fixed cell, 5 runs (8 atoms, 243 k-points): from 5 s (1 step) to 12 s (3 steps) on 16 vCPUs (AMD EPYC), summing to 40 s.", "Our DFT code, r²SCAN+rVV10 single point with band energies, 3 runs (8 atoms, 72 k-points, bands at 27 k-points): 12 to 14 s each on 4 vCPUs (AMD EPYC), summing to 40 s.", "Together these used 13 vCPU-minutes."]}}